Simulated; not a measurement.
{"formula": "ZnTeO4", "space_group": "P2/c", "property": "lattice thermal conductivity", "of": {"temperature_K": 600}, "method": {"name": "the phonons' Boltzmann equation with three-phonon, four-phonon and isotope scattering, and wave-like tunnelling between branches, on forces from r²SCAN", "program": "The DFT code, phono3py 4.13 and FourPhonon 1.3, with our own scripts for the force constants", "known_error": "In our test of r²SCAN near 300 K on 44 crystals that are bonded in three dimensions, it lay typically 13% above single crystals' measured values and 50% above polycrystals', and one in ten was off by a factor of 2."}, "notes": ["The crystal is taken as perfectly ordered, and any mixing of its elements on one kind of site, as in a solid solution, would usually lower the conductivity, and greatly if their masses differ widely.", "The conductivity is a mean over directions, for the perfect lattice as it is at 0 K, whether or not that survives to this temperature.", "The force constants were fitted to the forces in 118 randomly displaced supercells, with Born charges found by perturbation theory with r²SCAN.", "The strongest bonds set the cubic forces' share, which says little of a loosely held atom.", "The carriers' medians are weighted by the heat that each mode carries, and that of the free path needn't be the product of the other two. These medians follow whichever modes still carry the heat, so more scattering can raise them.", "Branches are counted from the lowest at each wavevector.", "The phonons' mesh has 729 wavevectors, and a listed mode's share of the heat is that of all its equivalent wavevectors together. The modes nearest Γ also stand for the longer waves that the mesh misses, so their shares, and those of the lowest frequencies, depend on the mesh. The four-phonon rates are sampled at random, so the lifetime and share of a mode that is scattered mostly that way can be far off.", "Tunnelling between branches is in the conductivity, and is left out of the shares of the heat and of the medians.", "An element's sites are numbered in the order in which the structure lists them.", "Wavevectors q are in the reciprocal axes of the conventional cell.", "The values leave out spin–orbit coupling.", "The remaining notes are on the crystal's structure and ground state.", "The gap of an oxide of Zn, Cd, In or tetravalent Sn in r²SCAN is often half the real one."], "values": {"conductivity_W_per_m_K": 3.2, "conductivity_by_axis_W_per_m_K": {"a": 3.2, "b": 2.7, "c": 3.5}, "principal_conductivities_W_per_m_K": [2.7, 2.8, 4.0], "isotopically_pure_conductivity_W_per_m_K": 3.2, "conductivity_in_100_nm_grains_W_per_m_K": 2.6, "conductivity_by_axis_within_one_100_nm_grain_W_per_m_K": {"a": 2.6, "b": 2.2, "c": 3.0}, "frequency_below_which_heat_is_carried_in_100_nm_grains_cm-1": {"50%": 87, "90%": 447}, "percent_of_heat_by_the_lowest_three_branches_in_100_nm_grains": 64, "lattice_thermal_diffusivity_mm2_per_s": 0.93, "isochoric_heat_capacity_MJ_per_m3_K": 3.41, "heat_carriers": {"median_free_path_nm": 11, "median_speed_km_per_s": 3.0, "median_lifetime_ps": 3.5, "percent_of_heat_capacity_that_carries_half_the_heat": 0.82}, "frequency_below_which_heat_is_carried_cm-1": {"50%": 73, "90%": 382}, "percent_of_heat_by_frequency_cm-1": {"0 to 100": 68, "100 to 200": 12, "200 to 300": 8, "300 to 400": 4, "400 to 500": 3, "500 to 600": 3, "over 600": 4}, "percent_of_heat_by_branch": {"1": 19, "2": 25, "3": 27, "4": 1, "5": 1, "6": 1, "7 to 36": 26}, "modes_that_carry_the_most_heat": [{"branch": 3, "at": "q = (1/9, 0, 0)", "equivalent_wavevectors": 2, "frequency_cm-1": 48, "speed_km_per_s": 6.2, "lifetime_ps": 20, "percent_of_heat": 5.0}, {"branch": 3, "at": "q = (0, 0, 1/9)", "equivalent_wavevectors": 2, "frequency_cm-1": 51, "speed_km_per_s": 6.8, "lifetime_ps": 15, "percent_of_heat": 4.0}, {"branch": 3, "at": "q = (0, 1/9, 1/9)", "equivalent_wavevectors": 4, "frequency_cm-1": 63, "speed_km_per_s": 6.2, "lifetime_ps": 8.4, "percent_of_heat": 3.1}, {"branch": 2, "at": "q = (0, 1/9, 0)", "equivalent_wavevectors": 2, "frequency_cm-1": 24, "speed_km_per_s": 3.6, "lifetime_ps": 47, "percent_of_heat": 3.0}, {"branch": 1, "at": "q = (1/9, 1/9, 0)", "equivalent_wavevectors": 4, "frequency_cm-1": 30, "speed_km_per_s": 2.9, "lifetime_ps": 26, "percent_of_heat": 2.2}, {"branch": 3, "at": "q = (0, 1/9, 0)", "equivalent_wavevectors": 2, "frequency_cm-1": 38, "speed_km_per_s": 5.7, "lifetime_ps": 13, "percent_of_heat": 2.1}, {"branch": 3, "at": "q = (1/9, 1/9, 0)", "equivalent_wavevectors": 4, "frequency_cm-1": 62, "speed_km_per_s": 5.9, "lifetime_ps": 4.8, "percent_of_heat": 1.7}, {"branch": 3, "at": "q = (1/9, 1/9, 1/9)", "equivalent_wavevectors": 4, "frequency_cm-1": 86, "speed_km_per_s": 6.0, "lifetime_ps": 4.8, "percent_of_heat": 1.5}], "heat_capacity_weighted_anharmonic_linewidth_percent_of_frequency": 3.9, "cubic_forces_at_classical_thermal_displacements_percent_of_harmonic": 19, "four_phonon_percent_of_heat_carrying_phonons_scattering": 17, "tunnelling_percent_of_conductivity": 15}, "structure": {"cell": {"a": 4.702, "b": 5.661, "c": 5.042, "beta": 94.15}, "sites": [["Zn", "2e", 0, 0.1541, 0.25], ["Te", "2f", 0.5, 0.6639, 0.25], ["O", "4g", 0.2406, 0.1236, 0.5921], ["O", "4g", 0.2817, 0.3962, 0.0624]], "relaxed_in": "r²SCAN", "starting_structure": "a calculated one, made by putting other elements into a structure from the Materials Project or the Crystallography Open Database and relaxing it with the learned potential PET-OMat"}, "ground_state": {"method": "r²SCAN", "program": "dft", "energy_above_hull_meV_per_atom": 0, "magnetic_order": "none"}, "notes_on_the_results": {"notes": ["The direction of the lowest principal value lies along b.", "The conductivity would be 20% higher without four-phonon scattering, and unchanged in the relaxation-time approximation.", "Our own correction for the longest sound waves, which phono3py's mesh samples poorly, gives 12% of the conductivity.", "The grains' walls are taken to scatter every phonon. The conductivity in grains includes 0.47 W/(m K) of tunnelling, which was calculated again with the walls' scattering added to the modes' widths. The values by axis within one grain include tunnelling.", "Tunnelling isn't calculated again for the mean values without four-phonon scattering and with one isotope of each element, but is held at 0.46 W/(m K).", "By the fitted force constants, the lowest optical mode at Γ is 115 cm⁻¹, moving the atoms mostly along a, with 96% of its kinetic energy on Zn; and the lowest mode of the waves that double the cell, at q = (1/2, 0, 0), is 80 cm⁻¹, moving the atoms mostly along c, with 75% of its kinetic energy on Te and 24% on O (19% on O2). A mode can be low because its atoms are heavy, so these shares needn't show which atom is held most loosely.", "A separate calculation of its harmonic spectrum, by frozen waves, found no imaginary mode at its own wavevectors."]}, "run_times": {"this_property": ["Drawing of randomly displaced supercells: 3 s on 4 vCPUs (AMD EPYC).", "r²SCAN single point, 98 runs: from 7 s (48 atoms, 12 k-points) to 19 s (36 atoms, 48 k-points) on 16 vCPUs (AMD EPYC), summing to 17 min.", "r²SCAN single point, 24 runs (36 atoms): from 16 s (16 k-points) to 26 s (18 k-points) on 4 vCPUs (AMD EPYC), summing to 8.6 min.", "r²SCAN DFPT permittivity and Born charges with their ground state (12 atoms, 108 k-points, further k-points of its own for the field's response): 40 s on 16 vCPUs (AMD EPYC).", "phono3py and FourPhonon, phonon Boltzmann transport with three-phonon scattering and randomly sampled four-phonon processes, after a fit of force constants to given forces (12 atoms, 729 three-phonon q-points): 5.5 min on 16 vCPUs (AMD EPYC).", "Together these used 6.9 vCPU-hours."]}}